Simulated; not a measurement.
{"formula": "C20H12F4N2", "space_group": "P2_1/c", "property": "electric field gradients and quadrupole couplings", "method": {"name": "r²SCAN+rVV10", "program": "dft", "known_error": "In our tests on 74 crystals, 83 quadrupole couplings of various elements lay typically 10% from the measured ones, and within 25% four times in five, though small ones can be far off."}, "notes": ["The gradients are for atoms at rest. Vzz is the tensor's principal value of largest size. A coupling is the size of eQVzz/h, for the isotope's tabulated quadrupole moment Q (Stone, IAEA, INDC(NDS)-0833, 2021). A site's number counts its element's sites in the structure's order.", "Our tests had no ²H, and no ¹⁴N in a molecule. Where water or a CH₃, NH₃ or NH₄ group turns, a measured coupling is an average, and can be far smaller.", "The remaining notes are on the crystal's structure and ground state.", "In a crystal of molecules, the gap in r²SCAN+rVV10 was typically 35 to 45% narrower than by G₀W₀ in our tests."], "caution": "Some of these results are doubtful; see the notes after them.", "values": {"sites": {"C1": {"Vzz_1e21_V_per_m2": 3.23, "asymmetry": 0.14}, "C2": {"Vzz_1e21_V_per_m2": 2.11, "asymmetry": 0.2}, "C3": {"Vzz_1e21_V_per_m2": 4.04, "asymmetry": 0.85}, "C4": {"Vzz_1e21_V_per_m2": 4.18, "asymmetry": 0.87}, "C5": {"Vzz_1e21_V_per_m2": 2.57, "asymmetry": 0.25}, "C6": {"Vzz_1e21_V_per_m2": 2.87, "asymmetry": 0.25}, "C7": {"Vzz_1e21_V_per_m2": 3.23, "asymmetry": 0.1}, "C8": {"Vzz_1e21_V_per_m2": -2.11, "asymmetry": 0.71}, "C9": {"Vzz_1e21_V_per_m2": 2.34, "asymmetry": 0.03}, "C10": {"Vzz_1e21_V_per_m2": 3.44, "asymmetry": 0.13}, "H1": {"Vzz_1e21_V_per_m2": 2.84, "asymmetry": 0.06, "isotope": "2H", "quadrupole_coupling_size_MHz": 0.196, "highest_NQR_line_MHz": 0.15}, "H2": {"Vzz_1e21_V_per_m2": 2.9, "asymmetry": 0.07, "isotope": "2H", "quadrupole_coupling_size_MHz": 0.2, "highest_NQR_line_MHz": 0.154}, "H3": {"Vzz_1e21_V_per_m2": 2.77, "asymmetry": 0.05, "isotope": "2H", "quadrupole_coupling_size_MHz": 0.191, "highest_NQR_line_MHz": 0.146}, "H4": {"Vzz_1e21_V_per_m2": 2.87, "asymmetry": 0.04, "isotope": "2H", "quadrupole_coupling_size_MHz": 0.198, "highest_NQR_line_MHz": 0.15}, "H5": {"Vzz_1e21_V_per_m2": 2.66, "asymmetry": 0.08, "isotope": "2H", "quadrupole_coupling_size_MHz": 0.184, "highest_NQR_line_MHz": 0.142}, "H6": {"Vzz_1e21_V_per_m2": 2.89, "asymmetry": 0.07, "isotope": "2H", "quadrupole_coupling_size_MHz": 0.199, "highest_NQR_line_MHz": 0.153}, "N": {"Vzz_1e21_V_per_m2": -9.48, "asymmetry": 0.18, "Vzz_axis": "at 52° to its shortest bond (to C)", "isotope": "14N", "quadrupole_coupling_size_MHz": 4.68, "highest_NQR_line_MHz": 3.73}, "F1": {"Vzz_1e21_V_per_m2": 27.9, "asymmetry": 0.18}, "F2": {"Vzz_1e21_V_per_m2": 27.9, "asymmetry": 0.17}}}, "structure": {"cell": {"a": 4.541, "b": 14.738, "c": 11.441, "beta": 109.04}, "sites": [["C", "4e", 0.0238, 0.0181, 0.1216], ["C", "4e", 0.077, 0.1902, 0.4222], ["C", "4e", 0.098, 0.6099, 0.93], ["C", "4e", 0.1096, 0.6253, 0.0508], ["C", "4e", 0.1036, 0.1596, 0.6654], ["C", "4e", 0.1808, 0.5692, 0.4743], ["C", "4e", 0.2028, 0.5503, 0.5969], ["C", "4e", 0.2793, 0.2423, 0.517], ["C", "4e", 0.2912, 0.2254, 0.6394], ["C", "4e", 0.3644, 0.6391, 0.4416], ["H", "4e", 0.0405, 0.0328, 0.2165], ["H", "4e", 0.0671, 0.2014, 0.3275], ["H", "4e", 0.1158, 0.1461, 0.7601], ["H", "4e", 0.3612, 0.5893, 0.6713], ["H", "4e", 0.3372, 0.6419, 0.3431], ["H", "4e", 0.4479, 0.2375, 0.2166], ["N", "4e", 0.4527, 0.1925, 0.9789], ["F", "4e", 0.2836, 0.5469, 0.9066], ["F", "4e", 0.3073, 0.5764, 0.1423]], "relaxed_in": "r²SCAN+rVV10", "starting_structure": "a measured one from the Crystallography Open Database"}, "ground_state": {"method": "r²SCAN+rVV10", "program": "dft", "energy_above_hull_meV_per_atom": 339, "magnetic_order": "none"}, "notes_on_the_results": {"notes": ["By Löwdin's projections, N's p orbital along the axis of Vzz holds 1.61 electrons, and the two across it 1.15 each on average. These counts move charge from anions to cations, so they compare only between sites with like neighbours, and to about 0.03 electron. In our tests such counts followed large changes of a gradient, but not always those of about 10%.", "Where the asymmetry is near 1, Vzz's sign and axis say little."]}, "run_times": {"this_property": ["r²SCAN+rVV10 single point with electric field gradients (76 atoms, 56 k-points): 52 s on 16 vCPUs (Intel Xeon).", "r²SCAN+rVV10 single point (76 atoms, 56 k-points): 81 s on 16 vCPUs (Intel Xeon).", "Together these used 35 vCPU-minutes."]}}